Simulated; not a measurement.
{"formula": "Nb3MoIr4", "space_group": "Pmmm", "property": "orbital make-up of the electronic states", "method": {"name": "r²SCAN, with Löwdin's projections of the states", "program": "our DFT code", "known_error": "In our tests on 61 crystals, our DFT code and VASP agreed within 0.05 eV on a centre and 1 point on a share nine times in ten, but another choice of orbitals often changes a share by 10 to 60% of itself, and typically moves a centre by 0.1 eV, or by 0.3 for an early metal's d and 0.7 for a metal's p."}, "notes": ["Our DFT code projects the states on free atoms' orbitals, made orthogonal by Löwdin's method, and our own script averages over energy, so counts and shares are approximate.", "A shell's centre is the mean energy of the middle 80% of its filled states, over all its element's atoms, and its marks are the means around their 10% and 90% points. Its count includes its share of the bonds, so a formally empty shell has one too.", "Energies are from the Fermi level, and states are counted down to −12 eV, or −17 for Nb 4d and Mo 4d. A shell may have gaps between its marks, so its centre is a mean and needn't be a level. Weight in a distant band can pull a mark far out, and the centre too.", "Densities of states are of both spins, and are converged to about 5%, except beside narrow peaks and in dips. Those at the Fermi level are averaged over about 0.1 eV, so beside a steep edge they take in its tail.", "The rest of the states lies in shells that aren't named, such as most elements' outer s, or in no orbital, as between the atoms. Most metals' empty p shells aren't projected on, so their neighbours' counts and shares take in part of that weight.", "These states are calculated without spin–orbit coupling, which would split Ir 5d."], "values": {"filled_shells": {"Nb 4d": {"electrons_per_atom": 4.2, "centre_eV": -2.86, "lower_mark_eV": -5.6, "upper_mark_eV": -0.5}, "Mo 4d": {"electrons_per_atom": 5.2, "centre_eV": -2.7, "lower_mark_eV": -5.6, "upper_mark_eV": -0.6}, "Ir 5d": {"electrons_per_atom": 7.9, "centre_eV": -3.29, "lower_mark_eV": -5.3, "upper_mark_eV": -1.1}}, "states_at_the_fermi_level_per_eV_per_atom": 0.71, "mean_states_per_eV_per_atom_in_ranges_from_the_fermi_level": {"−1.5 to 0 eV": 1.0, "−0.3 to 0 eV": 0.72, "0 to 0.3 eV": 0.72, "0 to 1.5 eV": 0.6}, "shares_at_the_fermi_level_percent": {"Nb 4d": 45, "Ir 5d": 29, "Mo 4d": 13, "the rest": 12}, "states_at_the_fermi_level_per_eV_per_atom_of_its_element": {"Nb 4d": 0.86, "Mo 4d": 0.76, "Ir 5d": 0.42}}, "structure": {"cell": {"a": 3.884, "b": 3.986, "c": 8.051}, "sites": [["Nb", "1a", 0, 0, 0], ["Nb", "2r", 0, 0.5, 0.2629], ["Mo", "1c", 0, 0, 0.5], ["Ir", "1f", 0.5, 0.5, 0], ["Ir", "1h", 0.5, 0.5, 0.5], ["Ir", "2s", 0.5, 0, 0.2533]], "relaxed_in": "r²SCAN", "starting_structure": "a calculated one from the Alexandria database"}, "ground_state": {"method": "r²SCAN", "program": "our DFT code", "energy_above_hull_meV_per_atom": 5, "magnetic_order": "none"}, "notes_on_the_results": {"notes": ["Within 1.5 eV of the Fermi level the density of states, per eV and atom and averaged over about 0.1 eV, is highest (1.28) at −1.20 eV. Within 1.5 eV of the Fermi level it is lowest (0.42) at +0.80 eV."]}, "run_times": {"this_property": ["Our DFT code, r²SCAN single point with density of states (8 atoms, 405 k-points, 2,312-point k-mesh for the density of states): 23 s on 16 vCPUs (AMD EPYC)."]}}